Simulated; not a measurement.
{"reaction": "[AlMe2Et]2 → 2 AlMe2Et", "what": "Splitting the dimer of ethyldimethylaluminium, in the gas", "ligands": {"Me": "methyl", "Et": "ethyl"}, "about": "Each species is calculated as one uncharged molecule in vacuum, in its lowest form found, whatever its form in a real solid, liquid or vapour. Molecules are chosen to fill series, and some have never been made.", "series": ["Splitting the dimer of MMe2Et, in the gas", "Splitting the dimer of AlEtZ2, in the gas", "Splitting the dimer of AlMe2Z, in the gas"], "method": {"program": "The DFT code, in Gaussian basis sets, with all electrons and scalar relativity (X2C).", "structures": "Shapes, conformers and spins were searched with the learned potential OrbMol-v2. The lowest few of each spin were then relaxed in PBE0-D3(BJ), which also gave the harmonic vibrations. That used x2c-TZVPPall on C and H, and the energies' basis on other atoms.", "energies": "Single points on those structures, each with a search for lower electronic states, in x2c-TZVPPall (quadruple zeta from K on) with added diffuse functions, and with no counterpoise correction. Open shells are unrestricted, and so is a singlet where that lowers it. Each species has the spin that is lowest in ωB97M-V, which is the main method. ωB97M(2) is a double hybrid.", "CCSD(T)": "On restricted Hartree–Fock orbitals, in x2c-TZVPPall, plus MP2's change on going to x2c-QZVPPall with added diffuse functions. Hf to Hg instead have cc-pwCVTZ-PP and cc-pwCVQZ-PP, with core potentials. The valence is correlated, with any shells just under it, and the rest is frozen. It isn't extrapolated to a complete basis.", "thermal_terms": "An ideal gas at 1 bar, of rigid rotors with PBE0-D3(BJ)'s unscaled harmonic vibrations. The entropy of modes under about 100 cm⁻¹ is damped by Grimme's formula. Only one conformer counts, so entropies and free energies of floppy molecules are rough. All the methods share these terms, and the spin–orbit shift.", "charges_and_bond_orders": "Intrinsic charges and spin populations come from the DFT code's own form of intrinsic atomic orbitals, and bond orders are Wiberg–Mayer indices in similar orbitals.", "spin_orbit_coupling": "Only degenerate radicals' first-order lowering is counted, from their PBE0 orbitals, or for a free atom from the DFT code's built-in PBE atom."}, "check_against_measurements": "On 20 measured enthalpies of splitting dimers (halides of Li, Na, K, Al, Ga, In, Sn and Fe, and Al2Me6), ωB97M-V is off by a mean of 5 kJ/mol (3.1%), and passes the marks that were set beforehand. Its changes between like molecules are 14% off, and 28 of the 28 clear ones have the right sign. The other methods' mean errors are PBE0-D3(BJ) 3.7%, r²SCAN-D4 3.7%, ωB97M(2) 2.9%, CCSD(T) 1.5% on 12. CCSD(T)'s leaves out 2 cases with a free Cu atom or opposed spins, withheld by a rule made after this check showed that such values can be far off.", "check_of_the_search": "Of 139 random reactions that were searched again, with 2.5 times the effort and other random starts, 0 of 263 species and 2 of 32 saddles came out over 4 kJ/mol lower. The largest fall in a barrier was 41 kJ/mol (13%). The reaction enthalpies moved by a mean of 0.1 kJ/mol (0.04%). That leaves out 1 whose repeat hadn't ended.", "products_less_reactants": {"enthalpy_at_298_K_kJ_per_mol": {"ωB97M-V": 90.3, "PBE0-D3(BJ)": 100.1, "r²SCAN-D4": 99.7, "ωB97M(2)": 83.9, "CCSD(T)": 87.7}, "agreement": "The 5 values agree on its sign. They span 16 kJ/mol, or 18% of ωB97M-V's.", "its_parts_kJ_per_mol": {"ωB97M-V electronic energy": 98.4, "spin–orbit shift": 0.0, "PBE0-D3(BJ) zero-point energy": -12.0, "heating to 298 K": 4.0}, "PBE0-D3(BJ)_entropy_at_298_K_J_per_mol_K": 240, "ωB97M-V_Gibbs_energy_at_1_bar_kJ_per_mol": {"298 K": 19, "500 K": -27, "700 K": -72}, "D3(BJ)_dispersion's_part_of_PBE0's_value_kJ_per_mol": 30.6}, "ceilings_on_the_rate": {"method": "A rough ceiling, as no path was searched: the equilibrium constant, times the rate at which the two products would rejoin if every collision of hard spheres 5 Å across did so, and at most kT/h. A barrier to rejoining, a change of spin or the need to line up makes the real rate lower, perhaps by powers of ten. It's the forward rate alone, in the high-pressure limit, so a small molecule at a reactor's pressure can be far slower, and a surface far faster. The rates aren't checked against measurements, and an error of 10 kJ/mol changes one 8-fold at 300 °C. The methods share their entropies, whose error can be tenfold too, and isn't in the spread.", "200 °C": {"log10_of_the_rate_per_s": {"ωB97M-V": 11.8, "PBE0-D3(BJ)": 10.7, "r²SCAN-D4": 10.8, "ωB97M(2)": 12.5, "CCSD(T)": 12.1}, "spread_across_methods_in_powers_of_ten": 1.8, "in_ωB97M-V": {"set_by": "the products' parting", "ΔH_kJ_per_mol": 88, "log10_of_the_prefactor_of_exp(−ΔH/RT)_per_s": 21.6}}, "300 °C": {"log10_of_the_rate_per_s": {"ωB97M-V": 13.1, "PBE0-D3(BJ)": 12.5, "r²SCAN-D4": 12.6, "ωB97M(2)": 13.1, "CCSD(T)": 13.1}, "spread_across_methods_in_powers_of_ten": 0.6, "at the cap that kT/h sets": ["ωB97M-V", "ωB97M(2)", "CCSD(T)"]}, "400 °C": "In every method it's at the cap that kT/h sets, 10^13.1 per s, so the energies don't limit it."}, "species": [{"species": "[AlMe2Et]2", "name": "ethyldimethylaluminium dimer", "formula": "C8H22Al2", "spin": "singlet", "starts_relaxed": {"by the learned potential": 64, "by DFT, until clearly higher": 4}, "in_PBE0-D3(BJ)": {"bonds_to_the_centre": [{"ligand": "Me", "count": 2, "distances_Å": {"Al–C": 1.959}, "bond_order": 0.82, "relaxed_force_constant_N_per_m": 226, "ligand's_intrinsic_charge_e": -0.39}, {"ligand": "Me", "count": 2, "binds": "bridging", "distances_Å": {"Al–C": [2.131, 2.135]}, "sum_of_those_bonds'_orders": 0.86, "ligand's_intrinsic_charge_e": -0.31}, {"ligand": "Et", "count": 2, "distances_Å": {"Al–C": 1.964}, "bond_order": 0.81, "relaxed_force_constant_N_per_m": 220, "ligand's_intrinsic_charge_e": -0.37}], "angles_degrees": {"C–Al–C": [104, 106, 110, 121]}, "distance_between_the_centres_Å": 2.582, "bond_order_between_the_centres": 0.19, "centre's_charge_e": {"intrinsic": 1.06, "Bader": 2.34}, "dipole_moment_D": 0.26, "highest_filled_level_eV": -7.08, "orbital_gap_eV": 6.71, "zero_point_energy_kJ_per_mol": 719.4, "entropy_at_298_K_J_per_mol_K": 558, "strongest_harmonic_infrared_bands_[cm⁻¹,km/mol]": [[614, 135], [639, 99], [681, 137], [773, 176], [3031, 111]], "atoms_Å": "Al 0.000 0.000 0.000; C -0.582 1.800 0.510; H -1.010 1.806 1.518; H -1.336 2.215 -0.163; H 0.258 2.501 0.524; C -1.685 -1.300 -0.093; H -1.369 -2.331 0.070; H -2.706 -1.329 -0.496; H -1.861 -0.856 0.896; C 1.695 -2.388 0.692; C 1.372 -0.940 1.046; H 2.014 -2.494 -0.347; H 0.826 -3.039 0.819; H 2.494 -2.802 1.315; H 1.074 -0.874 2.100; H 2.285 -0.333 0.983; Al -1.238 -0.800 -2.120; C -2.490 0.567 -2.754; H -2.249 0.884 -3.774; H -2.499 1.464 -2.131; H -3.515 0.183 -2.781; C 0.726 0.021 -2.008; H 1.469 -0.772 -2.099; H 1.243 0.916 -1.638; H 0.462 0.336 -3.027; C 0.012 -3.493 -2.614; C -1.073 -2.517 -3.060; H -0.089 -3.763 -1.560; H 1.012 -3.068 -2.732; H -0.004 -4.426 -3.186; H -0.947 -2.288 -4.126; H -2.054 -3.005 -3.000"}}, {"species": "AlMe2Et", "name": "ethyldimethylaluminium", "formula": "C4H11Al", "spin": "singlet", "starts_relaxed": {"by the learned potential": 24, "by DFT, until clearly higher": 2}, "in_PBE0-D3(BJ)": {"bonds_to_the_centre": [{"ligand": "Me", "count": 2, "distances_Å": {"Al–C": 1.958}, "bond_order": 0.83, "relaxed_force_constant_N_per_m": 225, "ligand's_intrinsic_charge_e": -0.39}, {"ligand": "Et", "count": 1, "distances_Å": {"Al–C": 1.965}, "bond_order": 0.81, "relaxed_force_constant_N_per_m": 219, "ligand's_intrinsic_charge_e": -0.38}], "angles_degrees": {"C–Al–C": [120]}, "centre's_charge_e": {"intrinsic": 1.17, "Bader": 2.29}, "dipole_moment_D": 0.1, "highest_filled_level_eV": -7.08, "orbital_gap_eV": 6.63, "zero_point_energy_kJ_per_mol": 353.7, "entropy_at_298_K_J_per_mol_K": 399, "strongest_harmonic_infrared_bands_[cm⁻¹,km/mol]": [[684, 75], [704, 119], [748, 157], [1216, 69], [3029, 60]], "atoms_Å": "Al 0.000 0.000 0.000; C -1.212 -1.406 0.624; H -1.972 -1.634 -0.131; H -1.759 -1.080 1.515; H -0.702 -2.338 0.874; C -0.721 1.736 -0.547; H -0.802 2.397 0.323; H -0.079 2.249 -1.268; H -1.724 1.660 -0.975; C 2.795 0.810 -0.626; C 1.940 -0.307 -0.030; H 2.540 0.997 -1.672; H 2.650 1.755 -0.097; H 3.865 0.583 -0.593; H 2.254 -0.511 1.003; H 2.128 -1.253 -0.555"}}], "notes_on_the_results": {"remarks": ["The dimer is bridged by 2 Me."]}, "run_times": ["search over shapes, conformers and spins, with the learned potential OrbMol-v2, 2 runs (16 to 32 atoms): 60 to 331 s each on 4 vCPUs (AMD EPYC, Intel Xeon).", "PBE0-D3(BJ) relaxations and vibrations, in the DFT code (32 atoms): 369 s on 16 vCPUs (AMD EPYC).", "single points in four functionals, with PBE0's charges and bond orders, in the DFT code (32 atoms): 90 s on 16 vCPUs (AMD EPYC).", "PBE0-D3(BJ) relaxations and vibrations, in the DFT code (16 atoms): 99 s on 4 vCPUs (AMD EPYC).", "single points in four functionals, with PBE0's charges and bond orders, in the DFT code (16 atoms): 90 s on 4 vCPUs (AMD EPYC).", "CCSD(T) in a triple-zeta basis, and MP2 in a quadruple-zeta one, in the DFT code (32 atoms): 38 s on one H200.", "CCSD(T) in a triple-zeta basis, and MP2 in a quadruple-zeta one, in the DFT code (16 atoms): 47 s on 16 vCPUs (AMD EPYC)."]}